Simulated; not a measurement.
{"material": "amorphous HfO₂ on In₂AsP", "family": "amorphous insulators on silicon, germanium and other cubic channels", "design": {"channel": "In2AsP", "host": "Hf", "guest": null, "share": 0.1, "nitrogen": 0}, "what": "band alignment of amorphous HfO₂ and In₂AsP(001), as the mean of 10 stacks", "method": "A stack is periodic, with two abrupt interfaces on In₂AsP(001), and has no native oxide, interlayer, hydrogen or fixed charge. Both of the channel's faces end in In. The insulator has just enough extra anions to take the electrons of the faces' cut bonds. The channel is an unstrained, ordered cell of eight atoms, and not a random alloy. The insulator was melted and quenched between the faces by the learned potential PET-MAD, with every mass set to 25 u, under restraints that keep the channel whole, its back bonds free of anions, the anions apart and the film unpolarised. Then r²SCAN relaxed it for up to about eight steps at one k-point, with the channel's inner planes held, and lined up the two sides by the potentials at their atoms. The insulator's edges are medians over 6 cells of the glass alone, which PET-MAD quenched and r²SCAN relaxed. They are from PBE0 with 1/ε∞ of exact exchange, in one snapshot of PET-MAD's zero-point and 300 K vibrations. The channel's edges are HSE06's at r²SCAN's lattice, with the valence edge raised as spin–orbit coupling raises r²SCAN's. The code is our DFT code, but for the channel's lattice and spin–orbit shift and the glass's ε∞, which are VASP's. The optical permittivity is from r²SCAN in VASP.", "check_against_measurements": {"summary": "This method failed its check, against internal photoemission from one group on 12 channels and photoemission from seven groups on silicon. Between channels, a change in the insulator's conduction edge over the channel's valence edge was 0.68 eV off (root mean square), where 0.5 was allowed and predicting no change gives 0.70. A change of insulator was 0.69 eV off for electrons, against 0.64, and 0.87 for holes, against 0.92. Without silica, both were about twice as far off as predicting no change. Against internal photoemission, the conduction edges of insulators other than silica lay 0.5 eV too low on silicon, on average, and 0.5 eV too high on germanium. Barriers for holes were 0.7 eV too high on average, and Al₂O₃'s and HfO₂'s on silicon 0.9 to 2.3 eV too high. Nine of the alloy channels weren't compared, SiGe among them. The channel's gap, which the barrier for electrons subtracts, is unchecked, as are the density, the permittivity and the bonds.", "properties": {}}, "caveats": ["The potential feels no long-range field, and it sets where the ions near the interface end up, and so the interface's dipole. Melting eight pairs again in r²SCAN moved their mean barriers by up to 0.7 eV, and the standard errors leave that out.", "A stack has a gap if r²SCAN gives it over 0.3 eV at its one k-point. The others are averaged in, and the mean is unsound if they are the majority.", "By our own rule, a cell is partly crystallised if its cations' strongest Bragg peak is over half a perfect crystal's. Glassy ones have 0.15 to 0.4 of it, and some lie between.", "The hybrid's gaps of these glasses can miss those of real films by about 2 eV either way. Silica's is 9.9 eV against a measured 8.9 (Afanas'ev and Stesmans, 2000)."], "percent_of_stacks_with_a_gap": 100.0, "channel_gap_ev": 0.743, "values": {"electron_barrier_ev": 2.99, "hole_barrier_ev": 2.499, "insulator_gap_ev": 6.233, "density_g_cm3": 8.912, "optical_permittivity": 4.128}, "standard_errors_of_sampling": {"electron_barrier_ev": 0.079, "hole_barrier_ev": 0.105, "insulator_gap_ev": 0.142, "density_g_cm3": 0.178, "optical_permittivity": 0.071}, "standard_deviation_between_stacks_ev": 0.171, "with_the_glass_edges_from": {"r2scan": {"electron_barrier_ev": 2.335, "hole_barrier_ev": 1.574}, "hse06": {"electron_barrier_ev": 2.74, "hole_barrier_ev": 2.278}, "dielectric_dependent_pbe0_at_rest": {"electron_barrier_ev": 3.096, "hole_barrier_ev": 2.588}}, "partly_crystallised_but_counted_with_the_rest": {"stacks": "0 of 10", "cells_of_the_glass": "0 of 6"}, "definitions": "The barrier for holes is the channel's valence edge less the insulator's, and that for electrons is the insulator's conduction edge less the channel's. By our own rule, the glass's valence edge passes over one filled level for every 20 anions, which in oxides usually puts it 0.2 to 0.7 eV under the highest, and with nitrogen can put it further. Its conduction edge passes over up to as many empty levels that are spread over fewer than ten atoms.", "run_times": ["r²SCAN and HSE06 on the channel's crystal in our DFT code (8 atoms): 118 s on 16 vCPUs (AMD EPYC).", "melt, quench and vibrations of the glass with PET-MAD, 6 runs (99 atoms): 858 to 1,550 s each on 4 vCPUs (AMD EPYC, Intel Xeon).", "r²SCAN relaxation of the glass in our DFT code, 6 runs (99 atoms): 121 to 575 s each on 16 vCPUs (AMD EPYC, Intel Xeon).", "levels of the glass in our DFT code, once with HSE06 and twice with dielectric-dependent PBE0, 6 runs (99 atoms): 457 to 883 s each on 16 vCPUs (AMD EPYC, Intel Xeon).", "melt and quench of the insulator on the channel with PET-MAD, 10 runs (244 atoms): 609 to 1,620 s each on 16 vCPUs (AMD EPYC, Intel Xeon).", "r²SCAN relaxation of the stack in our DFT code, 10 runs (244 atoms): 411 to 1,576 s each on 16 vCPUs (AMD EPYC, Intel Xeon)."]}